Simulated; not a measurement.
{"formula": "Cs2NdNpO6", "space_group": "Fm-3m", "property": "refractive index and optical absorption", "method": {"name": "r²SCAN by independent particles, moved to HSE06's gap, without excitons, local fields, phonons or spin–orbit coupling", "program": "our DFT code", "known_error": "We have no test with 4f electrons held in the core, and in our tests on 54 other crystals with direct gaps over 1.2 eV, it missed the refractive index measured below the gap by 3% on average."}, "notes": ["The onsets share the error of HSE06's gap. In our three tests on gaps that end in an empty f level, HSE06 without spin–orbit coupling lay 0 to 1.1 eV above the measured optical gap.", "The remaining notes are on the crystal's structure and ground state.", "Nd is calculated as trivalent, with its 4f electrons held in the core, so their moment and levels are left out. Its PAW file is pslibrary's, regenerated with an added f projector that was set by agreement with VASP.", "Where empty 5f levels set the gap, that in r²SCAN can be far narrower than a hybrid functional's, and we haven't tested it against measurement.", "With spin–orbit coupling a gap in r²SCAN is usually too narrow, so it needn't be nearer the real one than the gap without.", "The ground state's values with spin–orbit coupling are our DFT code's without it, plus the changes that VASP finds in r²SCAN, since our DFT code can't add it with our PAW files that hold 4f electrons in the core."], "caution": "Some of these results are doubtful; see the notes after them.", "values": {"refractive_index_at_long_wavelengths": 2.08, "electronic_permittivity": 4.33, "refractive_index_at_589_nm": 2.16, "abbe_number": 18, "onset_of_direct_absorption_at_1_per_μm_eV": 3.88, "onset_above_band_gap_eV": 0.85, "onset_of_direct_absorption_at_10_per_μm_eV": 3.95, "direct_absorption_at_589_nm_per_μm": 0, "efficiency_of_an_ideal_solar_cell_0.5_μm_thick_by_direct_absorption_percent": 1.5}, "structure": {"cell": {"a": 8.896}, "sites": [["Cs", "8c", 0.25, 0.25, 0.25], ["Nd", "4a", 0, 0, 0], ["Np", "4b", 0.5, 0.5, 0.5], ["O", "24e", 0.2715, 0, 0]], "relaxed_in": "r²SCAN", "starting_structure": "a calculated one from the Alexandria database"}, "ground_state": {"method": "r²SCAN", "program": "our DFT code", "energy_above_hull_meV_per_atom": 54, "magnetic_order_without_4f_moments": "none"}, "notes_on_the_results": {"notes": ["Every transition is moved up by 1.68 eV, which makes the least direct gap 3.03 eV, as in HSE06. That is also its band gap.", "The transition across r²SCAN's least direct gap, at Γ, is forbidden or nearly so: its Kane energy 2|p|²/m is under 0.01 eV. The first transition at that point whose mean Kane energy is 1 eV or more lies 1.18 eV higher.", "Direct absorption that is under 1 per μm, but can still matter in a thick piece, begins at the least direct gap of 3.03 eV.", "Up to 10 eV, the mean ε₂, smoothed by 0.1 eV, has peaks of 6.3 at 4.3 eV, 3.7 at 5.6 eV, 6.2 at 7.2 eV and 4.5 at 8.0 eV.", "Sunlight (AM1.5G) offers 1.7 mA/cm² above the band gap of 3.03 eV, of which a film 500 nm thick on a mirror, with no reflection at its front, absorbs 0.6. With only the radiative loss of a perfect absorber with that gap, a film's efficiency would be 1.5%. That is as uncertain as the absorption near the edge.", "The shift exceeds the gap that it corrects, so the strength of the absorption near the edge is uncertain. With an empty 5f shell, the real absorption can begin far under HSE06's gap. UO₃'s begins about 1 eV under it (Wei et al., Chem. Sci. 16, 6744, 2025), and uranyl salts absorb from 2.5 eV (Skrodzki et al., Sci. Rep. 8, 11629, 2018), though our HSE06 gives UO₂F₂ a gap of 5.0 eV. If p, d or f levels of Np form a band edge, spin–orbit coupling mixes them, which can brighten a weak or forbidden transition, though not one that parity forbids. The 4f electrons of Nd are held in the core, so every transition from or to them is missing, and the real crystal can absorb light below these onsets. r²SCAN misplaces the f levels of Np, so the transitions from or to them are unreliable.", "Spin–orbit coupling, which is left out, narrows the least direct gap by an estimated 0.46 eV, and may move the onsets by as much. The Abbe number would be lower, with the edge so near to blue light. A solar cell's efficiency could be far from this one.", "The remaining notes are on the crystal's structure and ground state.", "The ground state's band edges weren't searched for again with spin–orbit coupling, so its gap with that may be too wide."]}, "run_times": {"this_property": ["Our DFT code, HSE06 single point with band energies (10 atoms, 5×5×5 k-mesh, bands at 4 k-points): 1.8 min on 16 vCPUs (Intel Xeon).", "Our DFT code, r²SCAN single point with independent-particle optics, 2 runs (10 atoms, 5×5×5 k-mesh): 11 s (1 k-point for the optics, 32 empty bands) and 75 s (53 empty bands, k·p interpolation between the k-points) on 4 vCPUs (Intel Xeon).", "Together these used 35 vCPU-minutes."]}}